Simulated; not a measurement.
{"formula": "ZrVPd6", "space_group": "P4/mmm", "property": "Bader charges", "method": {"name": "r²SCAN, with Bader's analysis of the density", "program": "our DFT code", "known_error": "In our tests on over 100 crystals, our DFT code's and VASP's mean charges of an element differed by 0.01 e in the median, and by about 0.3 e at most, in perchlorates, where our DFT code's match a calculation with all the electrons."}, "notes": ["Sites are numbered by element in the order of the structure's list, and are given only where an element's atoms differ by 0.05 e or more.", "A Bader charge is not an oxidation state: in a salt it's usually smaller, and in an alloy it also counts how the atoms share the space.", "Our own script averages the atoms' charges, and gives any maximum of the density on a bond between two like atoms of a non-metal or metalloid to those atoms.", "Electrons between the atoms, as in an electride, count as an atom's unless the density has a maximum there.", "The remaining notes are on the crystal's structure and ground state.", "r²SCAN can give a metal moments that are too large, or that the real one lacks, and can choose the wrong order."], "values": {"mean_charges_e": {"Zr": 1.81, "V": 1.25, "Pd": -0.51}, "charges_of_unlike_sites_e": {"Pd1": -0.58, "Pd2": -0.43, "Pd3": -0.51}, "mean_basin_volumes_Å3": {"Zr": 12.3, "V": 10.5, "Pd": 16.6}}, "structure": {"cell": {"a": 3.951, "c": 7.864}, "sites": [["Zr", "1a", 0, 0, 0], ["V", "1b", 0, 0, 0.5], ["Pd", "1c", 0.5, 0.5, 0], ["Pd", "1d", 0.5, 0.5, 0.5], ["Pd", "4i", 0, 0.5, 0.2555]], "relaxed_in": "r²SCAN", "starting_structure": "a calculated one from the Alexandria database"}, "ground_state": {"method": "r²SCAN", "program": "our DFT code", "energy_above_hull_meV_per_atom": 6, "magnetic_order": "ferromagnetic"}, "run_times": {"this_property": ["Our DFT code, r²SCAN single point with Bader charges, with its SCF unconverged (8 atoms, 784 k-points, spin-polarised): 5.0 min on 4 vCPUs (AMD EPYC).", "Our DFT code, r²SCAN single point with Bader charges (8 atoms, 784 k-points, spin-polarised): 92 s on 16 vCPUs (AMD EPYC).", "Together these used 44 vCPU-minutes."]}}